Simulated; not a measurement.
{"formula": "SrPtSb", "space_group": "P-6m2", "property": "Mössbauer parameters", "of": {"nucleus": "121Sb"}, "method": {"name": "r²SCAN+rVV10", "program": "dft", "known_error": "In our tests its isomer shifts missed 16 measured ones by 0.5 mm/s on average, and its quadrupole couplings missed 83 measured ones of various elements, three of them Sb's, by 10% in the median."}, "notes": ["The parameters are for atoms at rest. The coupling is eQVzz, for a tabulated quadrupole moment Q of −543 mb (Stone, IAEA, INDC(NDS)-0833, 2021).", "The isomer shift is against InSb, from the density at the nucleus by a straight line that is fitted to measured shifts. In our tests that line put InSb itself at +0.47 mm/s, and not at zero. How well it ranks similar crystals hasn't been tested.", "Spin–orbit coupling is left out, which can move the gradients at and beside Pt and Sb. In our tests it moved some heavy elements' by next to nothing, and Bi's in Bi₂Se₃ by over half.", "The remaining notes are on the crystal's structure and ground state.", "A real form can lie above another if it is made at high pressure or temperature. DFT can also misrank two forms, as r²SCAN puts rutile above anatase, and hcp Co above bcc."], "caution": "Some of these results are doubtful; see the notes after them.", "structure": {"cell": {"a": 4.514, "c": 4.512}, "sites": [["Sr", "1a", 0, 0, 0], ["Pt", "1d", "1/3", "2/3", 0.5], ["Sb", "1f", "2/3", "1/3", 0.5]], "relaxed_in": "r²SCAN+rVV10", "starting_structure": "a calculated one from the Materials Project"}, "values": {"sites": {"Sb": {"isomer_shift_mm_per_s": 1.66, "quadrupole_coupling_mm_per_s": 2.14, "Vzz_1e21_V_per_m2": -4.89, "asymmetry": 0, "Vzz_axis": "along c"}}}, "ground_state": {"method": "r²SCAN+rVV10", "program": "dft", "energy_above_hull_meV_per_atom": 6, "magnetic_order": "none"}, "notes_on_the_results": {"notes": ["At Sb, a coarser mesh of k-points changes the quadrupole coupling by 0.28 mm/s.", "By Löwdin's projections, Sb's valence shell holds 1.48 s and 3.66 p electrons, of which the p orbital along the axis of Vzz holds 1.32 electrons, and the two across it 1.17 each on average. These counts move charge from anions to cations, so they compare only between sites with like neighbours, and to about 0.03 electron. So small an imbalance says little about the gradient. In a few test crystals an s electron was worth about −19 mm/s of shift, and a p electron +1.", "The remaining notes are on the crystal's structure and ground state.", "The crystal lies 6 meV per atom above another structure of this formula, one from Alexandria in space group I4_1md."]}, "run_times": {"this_property": ["r²SCAN+rVV10 single point with electric field gradients (3 atoms, 25×25×25 k-mesh): 24 s on 16 vCPUs (AMD EPYC).", "r²SCAN+rVV10 single point with electric field gradients (3 atoms, 18×18×18 k-mesh): 33 s on 4 vCPUs (AMD EPYC).", "r²SCAN+rVV10 single point (3 atoms, 15×15×15 k-mesh): 28 s on 4 vCPUs (AMD EPYC).", "Together these used 10 vCPU-minutes."]}}